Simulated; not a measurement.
{"formula": "Co25Al4", "space_group": "I-43m", "property": "plasma frequency and Fermi velocity", "method": {"name": "r²SCAN", "program": "The DFT code and BoltzTraP2 26.3.1", "known_error": "In our tests on 28 metals, its plasma frequencies missed the measured ones by 13% in the median and were mostly too high, most of all in the magnets Fe and FeSn, at 1.7 and 2.6 times the measured."}, "notes": ["BoltzTraP2 interpolated the bands from 8436 irreducible k-points. The sums over the Fermi surface are at 300 K, without spin–orbit coupling. The plasma frequency is Drude's, unscreened. All electrons are taken to have one mean free path λ, which isn't calculated. Correlations that make electrons heavier are left out.", "These are the figures of the magnetic order that is given, and can change much with that order.", "The remaining notes are on the crystal's structure and ground state.", "r²SCAN puts the magnetic metals Cr, Fe and Co too low in energy beside many of their compounds, so one that has been made can seem unstable, most of all where that element is among its competing phases.", "r²SCAN can give a metal moments that are too large, or that the real one lacks, and can choose the wrong order."], "values": {"plasma_frequency_eV": 4.12, "rms_fermi_velocity_1e5_m_per_s": 2.67, "resistivity_times_mean_free_path_1e-16_ohm_m2": 13.2, "spin_polarisation_of_current_percent": 85}, "structure": {"cell": {"a": 8.654}, "sites": [["Co", "2a", 0, 0, 0], ["Co", "24g", 0.0926, 0.0926, 0.2837], ["Co", "24g", 0.1418, 0.1418, 0.5378], ["Al", "8c", 0.3218, 0.3218, 0.3218]], "relaxed_in": "r²SCAN", "starting_structure": "a calculated one from the Open Quantum Materials Database"}, "ground_state": {"method": "r²SCAN", "program": "dft", "energy_above_hull_meV_per_atom": 79, "magnetic_order": "ferromagnetic"}, "notes_on_the_results": {"notes": ["The mean plasma frequency is 3.96 eV for the majority spin and 1.11 eV for the minority spin, which add in squares. In these sums the two spins have 0.17 and 0.84 states per eV and atom, with root-mean-square velocities of 6.25 and 0.79 × 10⁵ m/s. With one relaxation time, the current's spin polarisation is 85%, in favour of the majority spin."]}, "run_times": {"this_property": ["r²SCAN single point with band energies, 111 runs (29 atoms, 7×7×7 k-mesh, spin-polarised): from 72 s (bands at 20 k-points) to 8.4 min (bands at 156 k-points) on 16 vCPUs, summing to 7.8 h.", "BoltzTraP2, band interpolation and Boltzmann transport, 7 runs (29 atoms, 28 bands): from 14 s (20 irreducible k-points) to 3.2 min (3,107 irreducible k-points) on 4 vCPUs (AMD EPYC), summing to 5.7 min.", "BoltzTraP2, band interpolation and Boltzmann transport (29 atoms, 28 bands, 8,436 irreducible k-points): 23 min on 32 vCPUs (AMD EPYC).", "Together these used 137 vCPU-hours."]}}